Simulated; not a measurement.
{"formula": "MnAuZn4", "space_group": "P6/mmm", "property": "orbital make-up of the electronic states", "method": {"name": "r²SCAN, with Löwdin's projections of the states", "program": "our DFT code", "known_error": "In our tests on 61 crystals, our DFT code and VASP agreed within 0.05 eV on a centre and 1 point on a share nine times in ten, but another choice of orbitals often changes a share by 10 to 60% of itself, and typically moves a centre by 0.1 eV, or by 0.3 for an early metal's d and 0.7 for a metal's p."}, "notes": ["Our DFT code projects the states on free atoms' orbitals, made orthogonal by Löwdin's method, and our own script averages over energy, so counts and shares are approximate.", "A shell's centre is the mean energy of the middle 80% of its filled states, over all its element's atoms, and its marks are the means around their 10% and 90% points. Its count includes its share of the bonds, so a formally empty shell has one too.", "In our tests against measurement (in arXiv:1505.05245 and arXiv:2007.11150), r²SCAN put the d states of Zn and Cd 1.6 to 3.2 eV too high.", "Energies are from the Fermi level, and states are counted down to −12 eV, or −17 for Zn 3d. A shell may have gaps between its marks, so its centre is a mean and needn't be a level. Weight in a distant band can pull a mark far out, and the centre too.", "Densities of states are of both spins, and are converged to about 5%, except beside narrow peaks and in dips. Those at the Fermi level are averaged over about 0.1 eV, so beside a steep edge they take in its tail.", "These states are calculated without spin–orbit coupling, which would split Au 5d.", "The remaining notes are on the crystal's structure and ground state.", "r²SCAN can give a metal moments that are too large, or that the real one lacks, and can choose the wrong order."], "caution": "Some of these results are doubtful; see the notes after them.", "values": {"filled_shells": {"Mn 3d": {"electrons_per_atom": 5.8, "centre_eV": -3.38, "lower_mark_eV": -5.3, "upper_mark_eV": -1.4}, "Au 5d": {"electrons_per_atom": 9.7, "centre_eV": -5.56, "lower_mark_eV": -7.2, "upper_mark_eV": -4.0}, "Zn 3d": {"electrons_per_atom": 10.0, "centre_eV": -8.12, "lower_mark_eV": -8.7, "upper_mark_eV": -7.4}}, "states_at_the_fermi_level_per_eV_per_atom": 0.25, "mean_states_per_eV_per_atom_in_ranges_from_the_fermi_level": {"−1.5 to 0 eV": 0.26, "−0.3 to 0 eV": 0.24, "0 to 0.3 eV": 0.32, "0 to 1.5 eV": 0.43}, "shares_at_the_fermi_level_percent": {"Mn 3d": 29, "Au 5d": 5, "Zn 3d": 1, "the rest": 65}, "states_at_the_fermi_level_per_eV_per_atom_of_its_element": {"Mn 3d": 0.44, "Au 5d": 0.074, "Zn 3d": 0.005}}, "structure": {"cell": {"a": 4.325, "c": 5.419}, "sites": [["Mn", "1a", 0, 0, 0], ["Au", "1b", 0, 0, 0.5], ["Zn", "4h", "1/3", "2/3", 0.2431]], "relaxed_in": "r²SCAN", "starting_structure": "a calculated one from the Alexandria database"}, "ground_state": {"method": "r²SCAN", "program": "our DFT code", "energy_above_hull_meV_per_atom": 36, "magnetic_order": "antiferromagnetic", "kind_of_order_is_decided_in_this_method": false}, "notes_on_the_results": {"notes": ["Within 1.5 eV of the Fermi level the density of states, per eV and atom and averaged over about 0.1 eV, is highest (0.72) at +1.25 eV. Within 1.5 eV of the Fermi level it is lowest (0.21) at −0.45 eV.", "The rest of the states lies in shells that aren't named, such as most elements' outer s, or in no orbital, as between the atoms. At the Fermi level it is so large that the named shells are a poor description. Most metals' empty p shells aren't projected on, so their neighbours' counts and shares take in part of that weight.", "The remaining notes are on the crystal's structure and ground state.", "The magnetic order is undecided, since the lowest states are too close to rank with confidence."]}, "run_times": {"this_property": ["Our DFT code, r²SCAN single point with density of states (12 atoms, 400 k-points, 1,944-point k-mesh for the density of states, spin-polarised): 32 s on 16 vCPUs (AMD EPYC)."]}}